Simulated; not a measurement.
{"formula": "C9H11N3O4", "space_group": "P2_1", "property": "spin–orbit splittings at the band edges", "method": {"name": "r²SCAN with spin–orbit coupling", "program": "dft", "known_error": "In our tests on 11 semiconductors with no atom heavier than tellurium, r²SCAN's split-off energies were typically 5% under the measured ones (in Carrier and Wei, arXiv:cond-mat/0403409), while its gaps are usually too narrow, and its spin splittings have had only one test against measurement (Sakano et al., arXiv:1205.3005)."}, "notes": ["The bands, and so the gap, were made self-consistent with spin–orbit coupling, with no atom moved.", "Coordinates of k are in the reciprocal axes of the conventional cell.", "The remaining notes are on the crystal's structure and ground state.", "In a crystal of molecules, the gap in r²SCAN+rVV10 was typically 35 to 45% narrower than by G₀W₀ in our tests."], "values": {"r²SCAN_gap_without_the_coupling_eV": 2.06, "r²SCAN_gap_with_the_coupling_eV": 2.06, "valence_top_at": "Γ", "conduction_bottom_at": "zone-boundary point k = (0.5, 0, 0)", "valence_spin_splitting_meV": 0, "valence_spin_splitting_coefficient_α_eV_Å": "under 0.05", "conduction_spin_splitting_meV": 0, "conduction_spin_splitting_coefficient_α_eV_Å": "under 0.05"}, "structure": {"cell": {"a": 3.611, "b": 13.386, "c": 9.903, "beta": 101.5}, "sites": [["C", "2a", 0.0019, -0.0033, 0.268], ["C", "2a", -0.0213, 0.3465, 0.5886], ["C", "2a", 0.0208, 0.2885, 0.4656], ["C", "2a", 0.0682, 0.4427, 0.6074], ["C", "2a", 0.2869, 0, 0.8686], ["C", "2a", 0.3673, 0.1619, 0.9726], ["C", "2a", 0.3958, 0.0352, 0.751], ["C", "2a", 0.5073, 0.6356, 0.253], ["C", "2a", 0.5218, 0.7, 0.1449], ["H", "2a", 0.0589, 0.6539, 0.6132], ["H", "2a", 0.1335, 0.8073, 0.3327], ["H", "2a", 0.0682, 0.8908, 0.9693], ["H", "2a", 0.066, 0.8675, 0.7988], ["H", "2a", 0.1788, 0.4851, 0.5306], ["H", "2a", 0.2013, 0.031, 0.0617], ["H", "2a", 0.2576, 0.1823, 0.1649], ["H", "2a", 0.4178, 0.6632, 0.3443], ["H", "2a", 0.41, 0.9842, 0.6675], ["H", "2a", 0.4533, 0.7786, 0.149], ["H", "2a", 0.4538, 0.2847, 0.0936], ["O", "2a", 0.0983, 0.6961, 0.5291], ["O", "2a", 0.0707, 0.947, 0.1685], ["O", "2a", -0.0022, 0.0916, 0.2703], ["O", "2a", 0.1558, 0.3228, 0.3709], ["N", "2a", 0.1911, 0.9032, 0.8873], ["N", "2a", 0.2831, 0.0632, 0.9754], ["N", "2a", 0.3271, 0.2168, 0.0818]], "relaxed_in": "r²SCAN+rVV10", "starting_structure": "a measured one from the Crystallography Open Database"}, "ground_state": {"method": "r²SCAN+rVV10", "program": "dft", "energy_above_hull_meV_per_atom": 163, "magnetic_order": "none"}, "notes_on_the_results": {"notes": ["Without the coupling, neither edge is a threefold level that lies clear of the other bands, so no split-off energy is given.", "Spins at the valence edge: the band's two branches lie within 1 meV of each other. Near Γ they have no splitting that is linear in k, or one with a coefficient under 0.05 eV Å.", "Spins at the conduction edge: the band's two branches lie within 1 meV of each other. Near the zone-boundary point k = (0.5, 0, 0) they have no splitting that is linear in k, or one with a coefficient under 0.05 eV Å.", "The remaining notes are on the crystal's structure and ground state.", "Its volume ends 7% smaller than in the measured structure from which it began. The calculation leaves out thermal and zero-point expansion."]}, "run_times": {"this_property": ["r²SCAN single point, 2 runs (54 atoms): 10 s (20 k-points) and 20 s (80 k-points) on 16 vCPUs (AMD EPYC).", "r²SCAN single point with band energies, 2 runs (54 atoms, 20 k-points): 25 s (bands at 27 k-points) and 27 s (bands at 64 k-points) on 16 vCPUs.", "r²SCAN+SOC single point with band energies (54 atoms, 20 k-points, with a search for the band edges over many further k-points): 2.0 min on 16 vCPUs (AMD EPYC).", "Together these used 54 vCPU-minutes."]}}